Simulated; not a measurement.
{"formula": "CsC4O3N2H4I", "space_group": "P-1", "property": "large polarons", "method": {"name": "r²SCAN, by Fröhlich's model and Feynman's solution of it, from the band masses, the Born charges and the vibrations at Γ", "program": "dft", "known_error": "In our tests on six simple semiconductors and halides, the electrons' coupling lay within 20% of the value that follows from measurements in five (listed by Devreese, arXiv:cond-mat/0004497) and was half of it in CuCl (whose measured phonon we took from memory), and holes, edges of d or f bands and compounds of Pb, Bi or Po weren't tested."}, "notes": ["Spin–orbit coupling is left out. Where an edge is made of the levels of I, other than s levels, it can change that carrier's mass severalfold, and the other values change with the mass.", "Masses are in electron masses, at the polar phonons' energy from each band edge, and α is the Fröhlich coupling. The model leaves out short-range forces, which can trap a carrier whatever its α.", "Here k is in the reciprocal vectors of the cell that is given.", "The remaining notes are on the crystal's structure and ground state.", "The gap in r²SCAN is typically 20 to 30% too narrow, by our tests.", "With spin–orbit coupling a gap in r²SCAN is usually too narrow, so it needn't be nearer the real one than the gap without."], "caution": "Some of these results are doubtful; see the notes after them.", "values": {"electron_frohlich_coupling": null, "electron_polaron_binding_meV": null, "electron_polaron_mass_m_e": null, "hole_frohlich_coupling": null, "hole_polaron_binding_meV": null, "hole_polaron_mass_m_e": null, "mean_longitudinal_polar_phonon_meV": null}, "structure": {"cell": {"a": 7.363, "b": 7.589, "c": 9.414, "alpha": 110.54, "beta": 101.26, "gamma": 95.92}, "sites": [["Cs", "2i", 0.1745, 0.4053, 0.289], ["C", "2i", 0.2413, 0.9198, 0.6582], ["C", "2i", 0.33, 1.0003, 0.8307], ["C", "2i", 0.359, 0.2279, 0.6487], ["C", "2i", 0.3866, 0.2132, 0.9063], ["O", "2i", 0.1521, 0.7568, 0.5882], ["O", "2i", 0.393, 0.3219, 0.5721], ["O", "2i", 0.4291, 0.2981, 0.0491], ["N", "2i", 0.2764, 0.037, 0.5801], ["N", "2i", 0.3973, 0.3097, 0.8097], ["H", "2i", 0.2411, 0.9489, 0.8935], ["H", "2i", 0.233, 0.9807, 0.4596], ["H", "2i", 0.4538, 0.454, 0.8598], ["H", "2i", 0.4603, 0.9427, 0.8461], ["I", "2i", 0.1328, 0.8417, 0.1605]], "relaxed_in": "r²SCAN", "starting_structure": "a measured one from the Crystallography Open Database"}, "ground_state": {"method": "r²SCAN", "program": "dft", "energy_above_hull_meV_per_atom": 79, "magnetic_order": "none"}, "notes_on_the_results": {"notes": ["A polar vibration is so soft that the coupling depends on small errors in the forces. The lowest polar one lies at 44 cm⁻¹, and its kinetic energy is 46% I and 38% Cs. Adding (2.5 meV)² to the square of each vibration's energy changes the coupling by more than our limit of 8%.", "ε∞ is 2.63 and ε₀ is 4.64, and 1/ε∞ − 1/ε₀, as a mean over directions, is 0.165. The longitudinal polar modes that screen most lie between 7 and 170 meV. One mean stands for them only roughly. Of all this, only ε∞ counts as a value.", "Electrons, at the zone-boundary point k = (0, 0, 0.5): the conductivity mass is 6.4, and α uses ⟨√m⟩² = 7.0. Summed over the polar modes, α is 13.44, and with a mean phonon of 20 meV the length √(ħ/2mω) is 5.2 Å. The polaron is bound by 451 meV, and its mass is 4500. By direction and band, the masses run from about 4.6 to 18 or more, so one mass stands for them only roughly. The polaron's binding and mass are unsure, since so strongly coupled a carrier may well trap itself and hop, which a large polaron's model doesn't describe. None of these numbers for the electrons counts as a value, since they rest on that soft vibration.", "Holes, at the zone-boundary point k = (0.5, 0, −0.5): the conductivity mass is 2.5, and α uses ⟨√m⟩² = 4.8. Summed over the polar modes, α is 11.10, and with a mean phonon of 21 meV the length √(ħ/2mω) is 6.1 Å. The polaron is bound by 336 meV, and its mass is 3100. With the band's anisotropy, the coupling is taken to add to the polaron's mass as α = 16.60 would in a round band. By direction and band, the masses run from about 1.0 to 66 or more, so one mass stands for them only roughly. The polaron's binding and mass are unsure, since so strongly coupled a carrier may well trap itself and hop, which a large polaron's model doesn't describe. None of these numbers for the holes counts as a value, since they rest on that soft vibration."]}, "run_times": {"this_property": ["r²SCAN DFPT Γ-point phonons, permittivity and Born charges with their ground state (30 atoms, 3×3×3 k-mesh, further k-points of its own for the field's response): 49 s on 16 vCPUs (AMD EPYC).", "r²SCAN single point with band energies, 5 runs (30 atoms, 3×3×3 k-mesh): from 5 s (bands at 15 k-points) to 79 s (bands at 189 k-points) on 16 vCPUs, summing to 1.9 min.", "Together these used 44 vCPU-minutes."]}}